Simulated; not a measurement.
{"material": "amorphous SiO₂/largely crystalline HfO₂ with an oxide layer of 50% Ga and 50% Mo", "family": "dipole layers between amorphous silica and largely crystalline hafnia", "design": {"dopant": "Ga", "codopant": "Mo", "share": 50}, "added_cations_1e14_per_cm2": {"Ga": 3.63, "Mo": 3.63}, "method": "Learned potentials made this structure. NEP89 quenched the two films, and PET-MAD relaxed them, and then, with every mass set to 25 u, melted the middle of the stack at 5000 K, held it at 3200 K for 4.5 ps, cooled it to 1400 K in 9 ps and then to 100 K, and relaxed it. r²SCAN at 500 eV (PAW, Γ point, dipole correction) then relaxed it for up to 12 steps, towards 0.12 eV/Å. Atoms tagged 0 stayed where the potentials put them, and those tagged 2 moved as one body. The undoped stacks' and crystalline oxides' values were calculated beforehand in the DFT code, with the same PAW files. A threshold shift is the vacuum step of a blank, which is the same stack with a layer of HfO₂, less this stack's.", "check_against_measurements": "This method missed its check: for six elements, differences between mean shifts were 0.32 V off, where 0.25 was allowed and predicting no change gives 0.44. That supports a large change's direction, and not its size. The other quantities are unchecked. No measured shift was compared for Ga. No measured shift was compared for Mo.", "limits": "There is no silicon channel, gate metal or fixed charge, and the layer was put at the interface by hand. The potentials have no explicit long-range electrostatics. PET-MAD's energies favour large dipoles more than r²SCAN's do, so it probably exaggerates differences between layers. The slab's free faces can set its gap. The melt's height is fixed by an assumed volume for each oxide, which the added thickness mostly repeats.", "note": "This is one small glass. Its step scatters from glass to glass by 0.6 to 1.2 V, depending on the layer, so only the mean of many is a prediction. A state's shares are as the DFT code divides it among the atoms, and another division would give other shares.", "zero_of_the_shifts": "The blank only adds HfO₂ to HfO₂, which should shift nothing, yet its vacuum step lies 0.26 ± 0.05 V from that of the stack with no layer, for an unknown cause. So the zero of these shifts is unsure by about that much, and those from the blank were mostly more negative than the measured ones.", "threshold_shift_of_all_cells_V": {"mean": -0.004, "standard_error": 0.075, "cells": 128, "mean_from_the_stack_with_no_layer": 0.261}, "r2SCAN": {"vacuum_step_hafnia_less_silica_eV": -1.82, "slab_gap_eV": 2.623, "highest_filled_state_shares": {"Si": 0.0, "O": 0.95, "Hf": 0.05, "Ga": 0.0, "Mo": 0.0}, "lowest_empty_state_shares": {"Si": 0.0, "O": 0.37, "Hf": 0.04, "Ga": 0.01, "Mo": 0.59}, "threshold_shift_V": 0.573, "largest_force_left_eV_per_angstrom": 0.121, "dopants": {"Ga": {"effective_coordination_number": 4.03, "oxygen_bond_angstrom": 1.859, "share_of_its_oxygens_on_Si": 0.12, "share_of_its_oxygens_on_Hf": 0.5}, "Mo": {"effective_coordination_number": 4.05, "oxygen_bond_angstrom": 1.809, "share_of_its_oxygens_on_Si": 0.0, "share_of_its_oxygens_on_Hf": 0.5}}, "Si_O_Si_bridges": 47, "oxygens_on_one_Si": 2, "O_O_bonds": 0}, "structure_from_the_learned_potentials": {"cell_angstrom": [10.5, 10.5, 30.0], "elements": "Si O O O O O O Si O Si O O Si O Si Si O O O O O O O Si O Si Si Si O Si O O Si O Si O O O Si Si O O O O O O Si Si O O O O O O Si Si O O O O O Si Si O O O O Si O Si O Si Hf O O Hf O O Hf Hf Hf O O Hf O O Hf O O O O O O Hf Hf O O Hf O O O O O O O O Hf O O Hf O O Hf Hf O O Hf O O O O O O Hf O Hf O O O Hf O O O Hf Hf Hf Hf O O O O O Hf Hf O O Ga O Ga Mo O O Ga O O O Ga O O O O O O O O Mo Mo O Mo O", "tags": "11101010101011101001100101010110001111101001011000011100110100110100000121111222111222112121221211121112111222122122121122212111121221212121222211111111111111111111111111", "positions_angstrom": [[7.366, 4.105, 12.201], [2.57, 10.291, 11.471], [0.733, 5.426, 13.65], [4.388, 4.452, 6.291], [2.422, 7.598, 11.742], [7.135, 4.186, 6.224], [2.155, 2.402, 11.994], [8.097, 5.47, 6.6], [6.969, 2.537, 12.366], [2.338, 1.19, 6.036], [6.395, 1.305, 10.053], [5.652, 2.505, 7.669], [5.58, 7.348, 9.84], [7.025, 6.624, 10.024], [10.041, 5.185, 12.621], [0.326, 8.301, 8.661], [8.152, 8.551, 11.903], [5.387, 7.601, 8.269], [7.51, 8.94, 7.202], [6.52, 10.421, 12.429], [3.875, 6.031, 13.068], [2.685, 3.723, 8.004], [7.8, 0.941, 7.793], [1.434, 3.581, 11.129], [9.202, 10.196, 5.647], [6.148, 1.316, 11.681], [0.176, 9.542, 5.978], [3.237, 6.217, 11.573], [9.549, 5.746, 5.899], [3.149, 1.3, 11.331], [9.778, 6.519, 11.741], [5.148, 8.707, 6.007], [6.307, 1.23, 8.44], [0.181, 9.492, 7.592], [1.747, 8.937, 11.161], [6.182, 5.091, 12.681], [9.559, 8.15, 9.66], [4.382, 6.449, 10.446], [7.346, 5.198, 9.339], [5.132, 10.328, 6.263], [8.611, 4.591, 13.136], [1.743, 5.409, 6.063], [5.978, 4.854, 8.505], [2.378, 4.921, 11.101], [0.517, 6.892, 7.87], [3.361, 1.687, 9.752], [5.434, 6.249, 13.542], [0.481, 6.482, 6.296], [0.49, 7.967, 5.511], [2.345, 2.781, 5.578], [3.814, 0.568, 5.718], [5.733, 8.717, 10.687], [1.62, 8.7, 9.555], [10.493, 3.978, 11.655], [2.765, 4.144, 6.433], [6.256, 7.944, 6.938], [7.675, 4.23, 10.587], [5.966, 7.746, 13.114], [8.501, 5.274, 8.175], [4.582, 1.507, 12.008], [6.557, 0.323, 5.6], [7.849, 10.387, 6.531], [6.583, 8.842, 12.076], [0.251, 9.009, 11.799], [1.267, 0.123, 5.406], [1.082, 2.871, 9.7], [5.297, 0.058, 7.889], [2.272, 2.344, 8.749], [1.971, 1.234, 7.619], [5.749, 4.013, 7.115], [7.004, 6.656, 6.32], [9.531, 8.046, 11.291], [9.932, 2.226, 24.159], [9.301, 2.266, 18.999], [6.922, 4.024, 20.985], [0.497, 5.561, 20.446], [8.457, 3.937, 17.227], [3.534, 3.975, 24.585], [2.092, 7.473, 23.064], [4.682, 5.723, 24.152], [3.123, 4.307, 18.731], [7.165, 5.782, 19.025], [4.5, 7.474, 20.795], [9.93, 5.725, 24.167], [5.932, 5.724, 22.567], [5.974, 0.473, 24.533], [0.474, 2.216, 20.351], [1.846, 3.887, 20.814], [8.782, 7.476, 24.594], [6.604, 0.312, 17.962], [8.786, 0.482, 24.594], [1.895, 0.523, 20.915], [8.783, 3.974, 24.589], [4.681, 9.22, 24.157], [0.325, 9.202, 20.478], [0.682, 9.218, 22.582], [6.561, 2.57, 18.988], [5.361, 1.989, 17.354], [6.678, 9.362, 15.805], [0.725, 3.977, 24.532], [8.829, 7.445, 17.314], [3.802, 2.298, 19.028], [9.744, 3.922, 20.806], [3.21, 9.222, 22.77], [9.81, 7.324, 20.362], [1.486, 10.344, 16.078], [3.046, 7.559, 19.377], [8.461, 2.226, 22.77], [0.726, 0.475, 24.532], [7.347, 7.475, 23.06], [0.156, 2.665, 16.109], [3.534, 7.473, 24.584], [9.933, 9.224, 24.169], [5.734, 5.895, 20.457], [8.46, 9.227, 22.783], [3.206, 5.724, 22.768], [8.295, 0.538, 19.202], [0.688, 2.224, 22.576], [4.428, 4.296, 20.38], [7.13, 0.316, 20.837], [0.68, 5.728, 22.58], [3.213, 2.222, 22.775], [5.975, 3.98, 24.532], [5.324, 2.448, 20.583], [3.534, 0.471, 24.588], [5.78, 9.188, 20.496], [0.021, 5.563, 16.18], [1.905, 5.947, 19.017], [4.384, 6.095, 18.466], [7.348, 0.476, 23.066], [1.771, 7.498, 20.99], [8.459, 5.726, 22.779], [5.974, 7.47, 24.528], [8.23, 3.985, 19.407], [7.345, 3.976, 23.06], [3.05, 0.349, 19.182], [4.681, 2.223, 24.164], [9.859, 0.508, 20.691], [5.935, 2.23, 22.582], [4.586, 3.849, 17.179], [0.724, 7.476, 24.542], [5.935, 9.219, 22.575], [2.096, 3.973, 23.059], [2.097, 0.472, 23.061], [9.623, 5.466, 18.834], [9.12, 0.419, 17.044], [4.503, 5.64, 16.517], [4.606, 0.518, 20.614], [5.504, 9.308, 17.372], [7.711, 0.322, 15.766], [8.592, 0.287, 14.345], [2.713, 5.385, 16.304], [1.555, 6.036, 15.098], [6.609, 1.774, 15.731], [4.032, 8.31, 16.589], [3.646, 9.948, 14.273], [0.414, 1.02, 16.955], [1.239, 1.223, 18.572], [5.554, 6.076, 15.141], [7.095, 7.521, 20.976], [9.114, 9.211, 19.196], [4.338, 9.186, 18.972], [6.69, 8.352, 18.698], [1.888, 7.847, 14.88], [4.091, 0.462, 17.149], [8.404, 7.345, 18.918], [2.814, 9.229, 15.536], [1.013, 3.744, 18.379], [10.217, 4.12, 17.098], [1.752, 9.116, 18.99]]}, "structure_after_r2SCAN": {"cell_angstrom": [10.5, 10.5, 30.0], "elements": "Si O O O O O O Si O Si O O Si O Si Si O O O O O O O Si O Si Si Si O Si O O Si O Si O O O Si Si O O O O O O Si Si O O O O O O Si Si O O O O O Si Si O O O O Si O Si O Si Hf O O Hf O O Hf Hf Hf O O Hf O O Hf O O O O O O Hf Hf O O Hf O O O O O O O O Hf O O Hf O O Hf Hf O O Hf O O O O O O Hf O Hf O O O Hf O O O Hf Hf Hf Hf O O O O O Hf Hf O O Ga O Ga Mo O O Ga O O O Ga O O O O O O O O Mo Mo O Mo O", "tags": "11101010101011101001100101010110001111101001011000011100110100110100000121111222111222112121221211121112111222122122121122212111121221212121222211111111111111111111111111", "positions_angstrom": [[7.372, 4.104, 12.191], [2.56, 10.302, 11.435], [0.731, 5.521, 13.576], [4.388, 4.452, 6.291], [2.426, 7.606, 11.743], [7.135, 4.186, 6.224], [2.129, 2.408, 11.989], [8.097, 5.47, 6.6], [6.958, 2.541, 12.367], [2.338, 1.19, 6.036], [6.385, 1.307, 10.056], [5.652, 2.505, 7.669], [5.583, 7.35, 9.832], [7.026, 6.625, 10.026], [10.019, 5.219, 12.581], [0.326, 8.301, 8.661], [8.148, 8.636, 11.879], [5.387, 7.601, 8.269], [7.51, 8.94, 7.202], [6.446, 10.432, 12.431], [3.877, 6.035, 13.048], [2.685, 3.723, 8.004], [7.8, 0.941, 7.793], [1.43, 3.593, 11.112], [9.202, 10.196, 5.647], [6.121, 1.335, 11.672], [0.176, 9.542, 5.978], [3.235, 6.222, 11.556], [9.549, 5.746, 5.899], [3.132, 1.313, 11.324], [9.689, 6.54, 11.713], [5.148, 8.707, 6.007], [6.307, 1.23, 8.44], [0.181, 9.492, 7.592], [1.747, 8.938, 11.148], [6.192, 5.094, 12.669], [9.549, 8.176, 9.646], [4.388, 6.456, 10.443], [7.348, 5.199, 9.336], [5.132, 10.328, 6.263], [8.622, 4.576, 13.13], [1.743, 5.409, 6.063], [5.978, 4.854, 8.505], [2.392, 4.92, 11.082], [0.517, 6.892, 7.87], [3.365, 1.708, 9.754], [5.434, 6.264, 13.496], [0.481, 6.482, 6.296], [0.49, 7.967, 5.511], [2.345, 2.781, 5.578], [3.814, 0.568, 5.718], [5.728, 8.734, 10.655], [1.626, 8.681, 9.549], [10.496, 4.019, 11.625], [2.765, 4.144, 6.433], [6.256, 7.944, 6.938], [7.681, 4.231, 10.583], [5.972, 7.749, 13.067], [8.501, 5.274, 8.175], [4.559, 1.544, 12.009], [6.557, 0.323, 5.6], [7.849, 10.387, 6.531], [6.568, 8.866, 12.041], [0.254, 9.0, 11.792], [1.267, 0.123, 5.406], [1.076, 2.869, 9.692], [5.297, 0.058, 7.889], [2.272, 2.344, 8.749], [1.971, 1.234, 7.619], [5.749, 4.013, 7.115], [7.004, 6.656, 6.32], [9.51, 8.078, 11.271], [9.535, 2.268, 23.907], [8.973, 2.326, 18.746], [6.555, 4.049, 20.718], [0.19, 5.587, 20.21], [8.136, 4.044, 16.982], [3.137, 4.016, 24.334], [1.695, 7.515, 22.812], [4.286, 5.764, 23.9], [2.83, 4.343, 18.374], [6.868, 5.82, 18.8], [4.152, 7.524, 20.571], [9.533, 5.767, 23.916], [5.535, 5.766, 22.315], [5.577, 0.514, 24.281], [0.12, 2.271, 20.107], [1.463, 3.91, 20.611], [8.385, 7.518, 24.342], [6.194, 0.286, 17.711], [8.389, 0.524, 24.342], [1.506, 0.527, 20.654], [8.386, 4.015, 24.337], [4.284, 9.262, 23.906], [-0.007, 9.281, 20.215], [0.285, 9.26, 22.33], [6.256, 2.541, 18.709], [5.007, 1.955, 17.059], [6.621, 9.33, 15.558], [0.328, 4.018, 24.28], [8.547, 7.495, 17.12], [3.49, 2.319, 18.73], [9.381, 3.976, 20.558], [2.813, 9.264, 22.518], [9.477, 7.364, 20.134], [1.167, 10.554, 15.727], [2.729, 7.615, 19.141], [8.064, 2.268, 22.518], [0.329, 0.517, 24.28], [6.95, 7.517, 22.808], [-0.18, 2.788, 15.859], [3.137, 7.515, 24.333], [9.536, 9.266, 23.917], [5.374, 5.936, 20.19], [8.063, 9.269, 22.531], [2.809, 5.765, 22.517], [7.952, 0.607, 18.959], [0.292, 2.266, 22.325], [4.083, 4.321, 20.08], [6.754, 0.372, 20.577], [0.283, 5.77, 22.328], [2.816, 2.264, 22.524], [5.578, 4.022, 24.28], [4.987, 2.478, 20.299], [3.138, 0.513, 24.336], [5.424, 9.241, 20.242], [-0.235, 5.69, 15.987], [1.651, 5.96, 18.837], [4.148, 6.166, 18.272], [6.951, 0.518, 22.814], [1.416, 7.575, 20.731], [8.062, 5.768, 22.527], [5.577, 7.512, 24.276], [7.882, 4.014, 19.156], [6.948, 4.018, 22.808], [2.711, 0.386, 18.923], [4.284, 2.265, 23.913], [9.479, 0.574, 20.434], [5.538, 2.272, 22.33], [4.383, 3.877, 16.945], [0.327, 7.517, 24.29], [5.538, 9.261, 22.323], [1.699, 4.015, 22.808], [1.7, 0.514, 22.809], [9.314, 5.522, 18.603], [8.807, 0.526, 16.851], [4.354, 5.707, 16.363], [4.223, 0.568, 20.374], [5.412, 9.153, 17.11], [7.492, 0.382, 15.506], [8.464, 0.429, 14.15], [2.533, 5.451, 16.253], [1.384, 6.207, 15.074], [6.288, 1.764, 15.481], [3.943, 8.382, 16.323], [3.4, 10.048, 14.085], [0.11, 1.148, 16.691], [0.899, 1.284, 18.331], [5.531, 6.108, 15.103], [6.744, 7.559, 20.729], [8.755, 9.257, 18.976], [4.011, 9.242, 18.722], [6.368, 8.319, 18.481], [1.711, 8.011, 15.025], [3.569, 0.516, 16.825], [8.12, 7.351, 18.72], [2.643, 9.499, 15.466], [0.71, 3.811, 18.119], [9.894, 4.231, 16.866], [1.414, 9.152, 18.707]]}, "run_times": ["melt and quench of 2 cells with the learned potential PET-MAD, 64 runs (170 atoms): 2,516 to 6,238 s each on 4 vCPUs (AMD EPYC, Intel Xeon).", "r²SCAN relaxation, 128 runs (170 atoms): 104 to 777 s each on 16 vCPUs (AMD EPYC, Intel Xeon).", "HSE06 single point, 4 runs (170 atoms): 717 to 987 s each on 16 vCPUs (AMD EPYC, Intel Xeon)."]}